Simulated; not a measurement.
{"formula": "Ga2Al2As2O9", "space_group": "Pbam", "property": "point defect", "of": {"defect": "F on O's site", "site": ["O", "2c", 0, 0.5, 0]}, "method": {"name": "HSE06 supercell at one k-point, with the atoms held where r²SCAN left them after a search in PBEsol, and corrected for its size", "program": "VASP 6.6.1, with our DFT code for the band gap and the permittivities, and pydefect 0.10.1 for the correction"}, "notes": ["Only the nearest neighbours are listed, so longer bonds may be left out.", "The remaining notes are on the crystal's structure and ground state.", "The gap in r²SCAN is typically 20 to 30% too narrow, by our tests."], "caution": "Some of these results are doubtful; see the notes after them.", "values": {"host_band_gap_eV": 5.0, "stable_charges": [1, -1], "transition_levels": [{"charges": "+1/-1", "above_valence_band_eV": 3.88, "below_conduction_band_eV": 1.12}]}, "structure": {"cell": {"a": 7.787, "b": 7.935, "c": 5.645}, "sites": [["Ga", "4g", 0.1559, 0.3376, 0], ["Al", "4e", 0, 0, 0.245], ["As", "4h", 0.1892, 0.6851, 0.5], ["O", "2c", 0, 0.5, 0], ["O", "4g", 0.1177, 0.8988, 0], ["O", "4h", 0.1354, 0.9082, 0.5], ["O", "8i", 0.1501, 0.1942, 0.2664]], "relaxed_in": "r²SCAN", "starting_structure": "a guess, made by putting other elements into another crystal's structure, and relaxing or resizing it with learned potentials"}, "ground_state": {"method": "r²SCAN", "program": "our DFT code", "energy_above_hull_meV_per_atom": 0, "magnetic_order": "none"}, "notes_on_the_results": {"notes": ["Charges from +1 to −1 were calculated, in a supercell of 60 atoms whose images lie 9.6 Å apart. There, at one mean-value k-point, away from Γ, VASP relaxed 13 defect structures with PBEsol, and then, with r²SCAN, the best at each charge that the defect held. A relaxation stops, often at its first step in the second functional, once it is predicted to gain under 4 meV more in the first or 8 meV in the second, and that gain is counted. One that runs out of steps may have up to 50 meV left. The size correction (after Kumagai and Oba) uses a static permittivity of 10.0 to 11.3 by axis. Of three sites it is on the one that is lowest at a charge of +1, by 0.12 and 0.31 eV in PBEsol. Its other charges were started only there, and on another site its levels may differ. Of the four sites that O has, only three were calculated.", "VASP then ran HSE06 on three of the defect's structures and on the perfect cell, with the atoms held. Those are the states that were stable in r²SCAN or might become so, and the hybrid hasn't tested any other charge. The valence-band top is the perfect cell's highest level, moved by r²SCAN's step from its k-point to the true top, and the gap of 5.0 eV is HSE06's by our DFT code.", "As the Fermi level rises through the gap, the defect's charge goes from +1 to −1. (+1/−1) lies 3.88 eV above the valence-band top and 1.12 eV below the conduction-band bottom. It takes more than one electron at once (negative U), and there the charge 0 lies 0.31 eV higher.", "Counting from the valence-band top, the study from r²SCAN's energies, in the same gap, has (+1/−1) at 3.76 eV.", "At a charge of +1, it has 2 Ga at 1.93 Å, where O had 2 Ga at 1.77 Å. At a charge of −1, it has 2 Ga at 2.04 to 2.16 Å, where O had 2 Ga at 1.77 Å, and lies 1.6 Å off the site.", "At a charge of 0, HSE06 leaves a force of 0.8 eV/Å, net of any in the perfect cell, on an atom of a localised state that misses being stable by 0.31 eV, so that state might gain up to some tenths of an eV by relaxing.", "HSE06 often makes so wide a gap too narrow, by a few tenths of an eV or, in the widest, by over 2 eV, so levels may lie further from one edge or both than is given, and one just inside the true gap may be missed."], "on_the_method": {"known_error": "Twenty donors' levels were 0.13 eV from measured ones on average, but the eight deeper than 0.1 eV were 0.3 off and the worst 1.2."}}, "run_times": {"this_property": ["Our DFT code, r²SCAN single point (30 atoms, 24 k-points): 20 s on 4 vCPUs (Intel Xeon).", "Our DFT code, HSE06 single point with band energies (30 atoms, 16 k-points, bands at 2 k-points): 2.4 min on 16 vCPUs (Intel Xeon).", "Our DFT code, r²SCAN single point with band energies (30 atoms, 54 k-points, bands at 4 k-points): 34 s on 4 vCPUs (Intel Xeon).", "Our DFT code, r²SCAN DFPT Γ-point phonons, permittivity and Born charges with their ground state (30 atoms, 24 k-points, further k-points of its own for the field's response): 80 s on 16 vCPUs (Intel Xeon).", "pydefect, finite-size charge corrections, 14 runs: 2 to 3 s each on 4 vCPUs, summing to 31 s.", "Its runs, timed or not, include those on the perfect crystal, and the semilocal search for the defect's structures."]}}